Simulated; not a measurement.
{"formula": "C7H8N2O2", "space_group": "Cc", "property": "electric field gradients and quadrupole couplings", "method": {"name": "r²SCAN+rVV10", "program": "dft", "known_error": "In our tests on 74 crystals, 83 quadrupole couplings of various elements lay typically 10% from the measured ones, and within 25% four times in five, though small ones can be far off."}, "notes": ["The gradients are for atoms at rest. Vzz is the tensor's principal value of largest size. A coupling is the size of eQVzz/h, for the isotope's tabulated quadrupole moment Q (Stone, IAEA, INDC(NDS)-0833, 2021). A site's number counts its element's sites in the structure's order.", "Our tests had no ²H, and no ¹⁴N in a molecule. Where water or a CH₃, NH₃ or NH₄ group turns, a measured coupling is an average, and can be far smaller.", "The remaining notes are on the crystal's structure and ground state.", "In a crystal of molecules, the gap in r²SCAN+rVV10 was typically 35 to 45% narrower than by G₀W₀ in our tests."], "caution": "Some of these results are doubtful; see the notes after them.", "structure": {"cell": {"a": 10.573, "b": 11.379, "c": 7.262, "beta": 130.73}, "sites": [["C", "4a", 0, 0.0065, 0], ["C", "4a", 0.026, 0.1146, 0.5061], ["C", "4a", 0.1253, 0.0868, 0.0703], ["C", "4a", 0.1745, 0.1542, 0.5778], ["C", "4a", 0.2755, 0.0487, 0.1432], ["C", "4a", 0.3014, 0.0744, 0.6457], ["C", "4a", 0.4098, 0.1328, 0.2162], ["H", "4a", 0.0399, 0.4385, 0.263], ["H", "4a", 0.1034, 0.18, 0.0667], ["H", "4a", 0.1968, 0.2477, 0.5837], ["H", "4a", 0.3683, 0.2231, 0.1964], ["H", "4a", 0.4466, 0.1206, 0.1075], ["H", "4a", 0.4292, 0.325, 0.9563], ["H", "4a", 0.4538, 0.2009, 0.6868], ["H", "4a", 0.5232, 0.1192, 0.4058], ["O", "4a", 0.2354, 0.4742, 0.8573], ["O", "4a", 0.3232, 0.3456, 0.4247], ["N", "4a", 0.3464, 0.453, 0.4245], ["N", "4a", 0.4464, 0.1154, 0.7165]], "relaxed_in": "r²SCAN+rVV10", "starting_structure": "a measured one from the Crystallography Open Database"}, "values": {"sites": {"C1": {"Vzz_1e21_V_per_m2": 2.69, "asymmetry": 0.72}, "C2": {"Vzz_1e21_V_per_m2": 3.24, "asymmetry": 0.28}, "C3": {"Vzz_1e21_V_per_m2": 3.04, "asymmetry": 0.24}, "C4": {"Vzz_1e21_V_per_m2": 1.93, "asymmetry": 0.45}, "C5": {"Vzz_1e21_V_per_m2": 1.94, "asymmetry": 0.44}, "C6": {"Vzz_1e21_V_per_m2": 3.24, "asymmetry": 0.82}, "C7": {"Vzz_1e21_V_per_m2": 0.82, "asymmetry": 0.68}, "H1": {"Vzz_1e21_V_per_m2": 3.23, "asymmetry": 0.18, "isotope": "2H", "quadrupole_coupling_size_MHz": 0.223, "highest_NQR_line_MHz": 0.178}, "H2": {"Vzz_1e21_V_per_m2": 2.87, "asymmetry": 0.05, "isotope": "2H", "quadrupole_coupling_size_MHz": 0.199, "highest_NQR_line_MHz": 0.151}, "H3": {"Vzz_1e21_V_per_m2": 2.82, "asymmetry": 0.09, "isotope": "2H", "quadrupole_coupling_size_MHz": 0.195, "highest_NQR_line_MHz": 0.15}, "H4": {"Vzz_1e21_V_per_m2": 2.79, "asymmetry": 0.05, "isotope": "2H", "quadrupole_coupling_size_MHz": 0.193, "highest_NQR_line_MHz": 0.147}, "H5": {"Vzz_1e21_V_per_m2": 2.75, "asymmetry": 0.03, "isotope": "2H", "quadrupole_coupling_size_MHz": 0.19, "highest_NQR_line_MHz": 0.144}, "H6": {"Vzz_1e21_V_per_m2": 2.9, "asymmetry": 0.03, "isotope": "2H", "quadrupole_coupling_size_MHz": 0.2, "highest_NQR_line_MHz": 0.152}, "H7": {"Vzz_1e21_V_per_m2": 3.57, "asymmetry": 0.17, "isotope": "2H", "quadrupole_coupling_size_MHz": 0.247, "highest_NQR_line_MHz": 0.195}, "H8": {"Vzz_1e21_V_per_m2": 2.73, "asymmetry": 0.03, "isotope": "2H", "quadrupole_coupling_size_MHz": 0.189, "highest_NQR_line_MHz": 0.143}, "O1": {"Vzz_1e21_V_per_m2": -20.2, "asymmetry": 0.97, "isotope": "17O", "quadrupole_coupling_size_MHz": 12.5, "highest_NQR_line_MHz": 3.33}, "O2": {"Vzz_1e21_V_per_m2": -20.7, "asymmetry": 0.94, "isotope": "17O", "quadrupole_coupling_size_MHz": 12.8, "highest_NQR_line_MHz": 3.41}, "N1": {"Vzz_1e21_V_per_m2": -2.26, "asymmetry": 0.77, "Vzz_axis": "at 60° to its shortest bond (to O)", "isotope": "14N", "quadrupole_coupling_size_MHz": 1.11, "highest_NQR_line_MHz": 1.05}, "N2": {"Vzz_1e21_V_per_m2": -6.88, "asymmetry": 0.3, "Vzz_axis": "at 87° to the line to its nearest atom, an H", "isotope": "14N", "quadrupole_coupling_size_MHz": 3.4, "highest_NQR_line_MHz": 2.81}}}, "ground_state": {"method": "r²SCAN+rVV10", "program": "dft", "energy_above_hull_meV_per_atom": 315, "magnetic_order": "none"}, "notes_on_the_results": {"notes": ["By Löwdin's projections, N1's p orbital along the axis of Vzz holds 1.13 electrons, and the two across it 1.07 each on average; N2's p orbital along the axis of Vzz holds 1.64 electrons, and the two across it 1.29 each on average. These counts move charge from anions to cations, so they compare only between sites with like neighbours, and to about 0.03 electron. In our tests such counts followed large changes of a gradient, but not always those of about 10%.", "Where the asymmetry is near 1, Vzz's sign and axis say little.", "The remaining notes are on the crystal's structure and ground state.", "Its volume ends 9% smaller than in the measured structure from which it began. The calculation leaves out thermal and zero-point expansion."]}, "run_times": {"this_property": ["r²SCAN+rVV10 single point with electric field gradients (38 atoms, 5×5×5 k-mesh): 19 s on 16 vCPUs (AMD EPYC).", "r²SCAN+rVV10 single point (38 atoms, 5×5×5 k-mesh): 16 s on 16 vCPUs (AMD EPYC).", "Together these used 9.3 vCPU-minutes."]}}